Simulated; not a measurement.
{"formula": "AgScTe2", "space_group": "P-4m2", "property": "orbital make-up of the electronic states", "method": {"name": "r²SCAN+rVV10, with Löwdin's projections of the states", "program": "our DFT code", "known_error": "In our tests on 61 crystals, our DFT code and VASP agreed within 0.05 eV on a centre and 1 point on a share nine times in ten, but another choice of orbitals often changes a share by 10 to 60% of itself, and typically moves a centre by 0.1 eV, or by 0.3 for an early metal's d and 0.7 for a metal's p."}, "notes": ["Our DFT code projects the states on free atoms' orbitals, made orthogonal by Löwdin's method, and our own script averages over energy, so counts and shares are approximate.", "A shell's centre is the mean energy of the middle 80% of its filled states, over all its element's atoms, and its marks are the means around their 10% and 90% points. Its count includes its share of the bonds, so a formally empty shell has one too.", "Energies are from the valence-band top, and states are counted down to −12 eV, or −17 for Sc 3d, Te 5s and Te 5p. A shell may have gaps between its marks, so its centre is a mean and needn't be a level. Weight in a distant band can pull a mark far out, and the centre too.", "The shares of the highest filled and the lowest empty state are means over any states that are degenerate with them. Those within 0.3 eV can differ, since a flatter band nearby can outweigh that state.", "The rest of the states lies in shells that aren't named, such as most elements' outer s, or in no orbital, as between the atoms. Most metals' empty p shells aren't projected on, so their neighbours' counts and shares take in part of that weight.", "The d shell of Sc is wide enough to take in part of the neighbours' states, so its weight in the filled states can be too high.", "These states are calculated without spin–orbit coupling, which would split Te 5p.", "The remaining notes are on the crystal's structure and ground state.", "r²SCAN+rVV10 puts Cu's and Ag's filled d levels too high, so such a compound's gap is typically 0.6 to 1.1 eV too narrow, and can close.", "With spin–orbit coupling a gap in r²SCAN+rVV10 is usually too narrow, so it needn't be nearer the real one than the gap without."], "caution": "The crystal's structure or ground state is in some doubt; see the notes after the results.", "structure": {"cell": {"a": 4.544, "c": 6.036}, "sites": [["Ag", "1a", 0, 0, 0], ["Sc", "1b", 0.5, 0.5, 0], ["Te", "2g", 0, 0.5, 0.2759]], "relaxed_in": "r²SCAN+rVV10", "starting_structure": "a calculated one from the Alexandria database"}, "values": {"filled_shells": {"Ag 4d": {"electrons_per_atom": 9.8, "centre_eV": -3.95, "lower_mark_eV": -4.3, "upper_mark_eV": -2.3}, "Sc 3d": {"electrons_per_atom": 1.7, "centre_eV": -1.51, "lower_mark_eV": null, "upper_mark_eV": -0.3}, "Te 5s": {"electrons_per_atom": 1.8, "centre_eV": -10.43, "lower_mark_eV": -10.8, "upper_mark_eV": -7.7}, "Te 5p": {"electrons_per_atom": 4.6, "centre_eV": -1.8, "lower_mark_eV": -4.0, "upper_mark_eV": -0.4}}, "shares_within_0.3_eV_of_the_valence_band_top_percent": {"Te 5p": 67, "Sc 3d": 17, "Ag 4d": 13, "Te 5s": 1, "the rest": 3}, "shares_within_0.3_eV_of_the_conduction_band_bottom_percent": {"Sc 3d": 80, "Te 5p": 4, "Ag 4d": 1, "Te 5s": 1, "the rest": 14}, "shares_of_the_highest_filled_state_percent": {"Te 5p": 62, "Sc 3d": 21, "Ag 4d": 15, "the rest": 2}, "shares_of_the_lowest_empty_state_percent": {"Sc 3d": 75, "Ag 4d": 1, "Te 5s": 1, "the rest": 23}}, "ground_state": {"method": "r²SCAN+rVV10", "program": "our DFT code", "energy_above_hull_meV_per_atom": 101, "magnetic_order": "none"}, "notes_on_the_results": {"notes": ["Part of Sc 3d lies far down, among the s bands, which pull its lower mark down to −6.0 eV, so that isn't given as a value.", "The remaining notes are on the crystal's structure and ground state.", "Another structure of this formula, one built by analogy with a form of AgScSe₂, in space group P-3m1, lies 97 meV per atom below the crystal."]}, "run_times": {"this_property": ["Our DFT code, r²SCAN+rVV10 single point with density of states (4 atoms, 144 k-points, 1,296-point k-mesh for the density of states): 24 s on 4 vCPUs (AMD EPYC)."]}}